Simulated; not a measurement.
{"formula": "Gd(SH)S", "space_group": "P2_1/m", "property": "orbital make-up of the electronic states", "method": {"name": "r²SCAN, with Löwdin's projections of the states", "program": "our DFT code", "known_error": "In our tests on 61 crystals, our DFT code and VASP agreed within 0.05 eV on a centre and 1 point on a share nine times in ten, but another choice of orbitals often changes a share by 10 to 60% of itself, and typically moves a centre by 0.1 eV, or by 0.3 for an early metal's d and 0.7 for a metal's p."}, "notes": ["Our DFT code projects the states on free atoms' orbitals, made orthogonal by Löwdin's method, and our own script averages over energy, so counts and shares are approximate.", "A shell's centre is the mean energy of the middle 80% of its filled states, over all its element's atoms, and its marks are the means around their 10% and 90% points. Its count includes its share of the bonds, so a formally empty shell has one too.", "r²SCAN puts Gd's filled 4f states about 3 eV too high, and its empty ones too low.", "Energies are from the valence-band top, and states are counted down to −12 eV, or −17 for Gd 5d and S 3p. A shell may have gaps between its marks, so its centre is a mean and needn't be a level. Weight in a distant band can pull a mark far out, and the centre too.", "The shares of the highest filled and the lowest empty state are means over any states that are degenerate with them. Those within 0.3 eV can differ, since a flatter band nearby can outweigh that state.", "The rest of the states lies in shells that aren't named, such as most elements' outer s, or in no orbital, as between the atoms. Most metals' empty p shells aren't projected on, so their neighbours' counts and shares take in part of that weight.", "The d shell of Gd is wide enough to take in part of the neighbours' states, so its weight in the filled states can be too high.", "These states are calculated without spin–orbit coupling, which would split Gd 4f.", "The remaining notes are on the crystal's structure and ground state.", "The gap in r²SCAN is typically 20 to 30% too narrow, by our tests.", "r²SCAN can choose the wrong magnetic order, or give one to a crystal that really has none."], "structure": {"cell": {"a": 5.419, "b": 4.239, "c": 7.278, "beta": 109.23}, "sites": [["Gd", "2e", 0.1698, 0.25, 0.3178], ["H", "2e", 0.506, 0.25, 0.9236], ["S", "2e", 0.7218, 0.25, 0.4265], ["S", "2e", 0.7597, 0.25, 0.9392]], "relaxed_in": "r²SCAN", "starting_structure": "a calculated one, made by putting other elements into a structure from the Materials Project or the Crystallography Open Database and relaxing it with the learned potential PET-OMat"}, "values": {"filled_shells": {"Gd 5d": {"electrons_per_atom": 1.7, "centre_eV": null, "lower_mark_eV": null, "upper_mark_eV": -0.9}, "Gd 4f": {"electrons_per_atom": 7.1, "centre_eV": -4.1, "lower_mark_eV": -4.1, "upper_mark_eV": -4.0}, "H 1s": {"electrons_per_atom": 0.5, "centre_eV": -4.99, "lower_mark_eV": -5.7, "upper_mark_eV": -3.0}, "S 3p": {"electrons_per_atom": 4.7, "centre_eV": -1.94, "lower_mark_eV": -4.6, "upper_mark_eV": -0.5}}, "shares_within_0.3_eV_of_the_valence_band_top_percent": {"S 3p": 89, "Gd 5d": 6, "Gd 4f": 3, "the rest": 2}, "shares_within_0.3_eV_of_the_conduction_band_bottom_percent": {"Gd 5d": 41, "Gd 4f": 38, "S 3p": 7, "H 1s": 6, "the rest": 8}, "shares_of_the_highest_filled_state_percent": {"S 3p": 92, "Gd 4f": 4, "Gd 5d": 2, "the rest": 2}, "shares_of_the_lowest_empty_state_percent": {"Gd 5d": 50, "Gd 4f": 15, "S 3p": 11, "H 1s": 10, "the rest": 14}}, "ground_state": {"method": "r²SCAN", "program": "our DFT code", "energy_above_hull_meV_per_atom": 0, "magnetic_order": "antiferromagnetic"}, "notes_on_the_results": {"notes": ["Part of Gd 5d lies far down, among the s bands, which pull its lower mark down to −11.3 eV, and can pull its centre too, which comes out at −3.09 eV, so neither is given as a value."]}, "run_times": {"this_property": ["Our DFT code, r²SCAN single point with density of states (16 atoms, 4×4×4 k-mesh, 648-point k-mesh for the density of states, spin-polarised): 77 s on 16 vCPUs (Intel Xeon)."]}}